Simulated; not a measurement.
{"formula": "Rb2TlNp2O7", "space_group": "C2", "property": "magnetic ground state among collinear orders", "method": {"name": "r²SCAN", "program": "dft", "known_error": "On compounds of Ce, Yb and the actinides in our tests, it told rightly whether a magnet has a net moment or is an antiferromagnet in 29 of 41, and gave moments to 30 of 43 that have no magnetic order."}, "notes": ["The moments are spins alone, and a site's is that within a sphere whose radius is about 0.4 of its atom's shortest bond.", "A label such as Np1 counts that element's sites, in the structure's order.", "A partly filled 5f shell has several states in r²SCAN, and a calculation can end in one that is up to 0.1 eV per atom above the lowest, with another gap and another ranking of the magnetic orders. An order of the 5f electrons can distort a crystal far more here than it really does: in our tests it strained a cubic one by 3.5%.", "The moments on neptunium are the spins alone, without the orbital moment, which opposes the spin and is usually as large or larger. The real moments on neptunium, and their order, may be quite different, or they may vanish.", "r²SCAN puts the filled 5f levels of neptunium too high and the empty ones too low, so the real gap may be much wider than r²SCAN's, as it was by 1.5 to 2 eV in our tests of three dioxides. The ground state leaves out spin–orbit coupling, which may narrow its gap."], "caution": "Some of these results are doubtful; see the notes after them.", "values": {"magnetic_order": "antiferromagnetic", "kind_of_order_is_decided_in_this_method": true, "net_moment_μB_per_formula_unit": 0.0, "site_moments_μB": {"Np1": [1.05, -1.05], "Np2": [1.62, -1.62], "O7": [0.04, -0.04], "O1": [0.07, -0.07], "O2": [0.1, -0.1], "O6": [0.05, -0.05], "O3": [0.05, -0.05], "O4": [0.05, -0.05], "O5": [0.05, -0.05]}, "list_of_orders": [{"order": "spins opposed in all of the Np1–Np2 pairs at 4.29 Å, none at 4.34 Å, all of the Np2–Np2 pairs at 6.06 Å and none of the Np1–Np1 pairs at 7.59 Å", "energy_meV_per_magnetic_atom": -7.1}, {"order": "the ground state's order (spins opposed in all of the Np1–Np2 pairs at 4.29 Å, none at 4.34 Å, all of the Np2–Np2 pairs at 6.06 Å and all of the Np1–Np1 pairs at 7.59 Å)", "energy_meV_per_magnetic_atom": -7.1}, {"order": "spins opposed in all of the Np1–Np2 pairs at 4.29 Å, half at 4.34 Å, all of the Np2–Np2 pairs at 6.06 Å and all of the Np1–Np1 pairs at 7.59 Å", "energy_meV_per_magnetic_atom": -5.3}, {"order": "spins opposed in all of the Np1–Np2 pairs at 4.29 Å, all at 4.34 Å, none of the Np2–Np2 pairs at 6.06 Å and none of the Np1–Np1 pairs at 7.59 Å", "energy_meV_per_magnetic_atom": -2.4}, {"order": "parallel spins", "energy_meV_per_magnetic_atom": 0}]}, "structure": {"cell": {"a": 22.577, "b": 6.13, "c": 6.134, "beta": 90.14}, "sites": [["Rb", "4c", 0.0598, 0, 0.2499], ["Rb", "4c", 0.0597, 0.4997, 0.7504], ["Tl", "4c", 0.25, 0.4987, 0.7495], ["Np", "4c", 0.1538, 0.4992, 0.2505], ["Np", "4c", 0.156, 0.9991, 0.7505], ["O", "4c", 0.0669, 0.5011, 0.2508], ["O", "4c", 0.0715, 0.002, 0.7522], ["O", "4c", 0.1546, 0.2597, 0.0117], ["O", "4c", 0.1548, 0.2608, 0.4884], ["O", "4c", 0.1551, 0.7376, 0.0127], ["O", "4c", 0.1552, 0.7389, 0.4897], ["O", "4c", 0.2449, 0.9962, 0.7488]], "relaxed_in": "r²SCAN", "starting_structure": "a calculated one from the Alexandria database"}, "ground_state": {"method": "r²SCAN", "program": "dft", "energy_above_hull_meV_per_atom": null}, "notes_on_the_results": {"notes": ["By their coarse meshes of k-points, the list's energies can be several meV off.", "The crystal's structure is within 0.1 Å of space group Cmcm.", "The crystal's relaxation began in space group I4/mmm with 12 atoms in the primitive cell, and didn't keep that symmetry.", "Spins are opposed in all of the Np1–Np2 pairs at 4.29 Å and in none at 4.34 Å. The spins form alternating (100) layers, 4.3 to 7.0 Å apart. In the usual tetragonal axes of the undistorted crystal, they are (001) layers. The pairs that O bridges at over 140° are Np–O–Np at 4.29 Å (179°), all opposed; and Np–O–Np at 4.34 Å (180°), all parallel.", "This is the lowest state found from 20 collinear starts. The list's distances and energies, per Np, are from rougher runs with fewer k-points, on the structure relaxed from parallel spins. With the two compared states relaxed and with the full k-points, this state lies 7.1 meV per Np below parallel spins. The list leaves out further states, from −5.3 up.", "The f electrons can settle in several states here, and a plain start needn't reach the lowest. So after a first relaxation and search of the magnetic orders, the DFT code searched for it, on coarse settings and with no symmetry imposed. The r²SCAN structure and order were then found again, starting from that search's orbitals, which may have less symmetry than the structure that is given. A lower state may still exist, as in a larger cell. The starts and orders that this record tells of are the second search's. Each search of the orbitals was also tried with a negligible U, of 10⁻⁶ eV, which can change where it ends. The crystal isn't compared with competing phases, since their orbitals weren't searched in that way. The ground state wasn't run with spin–orbit coupling, since such a run can't be started from chosen orbitals here."]}}